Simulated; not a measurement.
{"film": "amorphous InGaZnO₄", "defect": "one added H", "method": "Plane-wave PAW DFT in VASP 6.6.1, with the potentials In_d, Ga_d_GW, Zn, O and H, at 450 eV, in a periodic amorphous cell of about 72 metal atoms, made self-consistent at the one k-point (¼, ¼, ¼). Each run begins with a rough one in PBEsol, which in a charged cell gives a BRMIX warning, as it starts from neutral atoms. Every run is a single point at a structure that r²SCAN relaxed in our DFT code, in a cell that a learned potential had quenched. A defect's structure is a minimum from a search about one site. It needn't be the lowest there, nor its charge the stable one. The cell has one defect for about 100 O, and a uniform background cancels any charge. Its O are matched to the perfect film's by the least movement, which also names any vacant site, and a distance from the defect is from the nearest of that site and its H. The O K edge is the absorption of X-rays by one O's 1s electron, in the dipole approximation, as the mean of three polarisations. The cell is made self-consistent, without spin, with a whole 1s electron or half of one taken from that O and from the cell, in the meta-GGA r²SCAN or LAK. With that density held, the empty levels are found at four special k-points. A line's energy is its level, plus the cost in total energy of the whole hole in the same functional, plus one constant for each method, which puts crystalline ZnO's highest peak at 537.6 eV, the median of seven published spectra, which span 1.1 eV. Lines are Gaussians, 1 eV wide at half height, and there are no vibrations or excitations of a second electron. Everything is for 528 to 548 eV. The edge is where the cross-section first reaches 0.25 Mb, the mean energy is weighted by it, and a peak is a maximum that stands out by 3% of the highest. An initial-state shift is the depth of r²SCAN's 1s level with no hole, less the mean in the perfect cell. For that, the levels of the half of the atoms that lie furthest from the defect are aligned with the perfect cell's. The O is the hydroxyl's, or at a vacancy the one within 4 Å whose level the vacancy changes most, up or down. It's compared with the O at the same site of the perfect film. A film's spectrum would be the mean over all its O. The initial-state shifts aren't corrected for the charged defect's periodic images or background. In, Ga and Zn count as bonded to O within 2.65, 2.35 and 2.5 Å, and to H within 2.45, 2.2 and 2.25, and H to O within 1.3.", "film's_making": "The film is modelled by 8 cubic, periodic and stoichiometric cells of 168 atoms, with no surface and no hydrogen of their own. A learned potential cooled each from a melt, at 10 K/ps from 1,900 to 700 K, at no pressure. r²SCAN relaxed the cells to zero pressure, though a cube keeps a shear stress of about 1 GPa, and aged them: it put a vacancy (neutral, and +2) or a proton at each O, or a hydride beside each metal atom, relaxed, undid that and relaxed again, and kept any form that was over 0.04 eV lower with no O–O or metal–metal bond. A wider search can still find lower ones. A sputtered or ALD film isn't made so, and its structure may differ.", "known_errors": "At three sites in r²SCAN with a whole hole, a 3×3×3 mesh in place of the four k-points changed the cross-section by 1% on average, and moved the edge and peaks by at most 0.1 eV, though a faint peak can come or go. No larger cell was tried, and no second code has repeated a spectrum.", "lab_check": "Six measured peaks of crystalline β-Ga₂O₃, In₂O₃ and Mg(OH)₂ were compared with our nearest ones. On the scale that we had fixed beforehand, from the highest peaks of ZnO and MgO, r²SCAN's with a whole hole were 1.0 eV off on average, or 30% of the peaks' spacing, which misses our bar of 15%. That matched different peaks of MgO, so after seeing the spectra we set the scale here on ZnO alone. On it the miss is 0.5 eV (15%) with a whole hole in either functional, which is no fresh test. Half a hole does as well on the oxides, but gives no separate first peak in the hydroxide. The heights weren't checked, and we found no measured spectrum of a film like these or of a defect.", "series": "O K edges: added H atoms in amorphous InGaZnO₄", "cell": {"name": "cell 1, site 157", "atoms_with_no_defect": "In24 Ga24 Zn24 O96", "side_Å": 12.93, "film's_density_g/cm³": 5.84}, "charge": "+1", "hydrogen_is": "a hydroxyl", "atoms_within_4_Å_of_the_defect_or_described_below,_by_their_numbers_in_this_cell,_xyz_in_Å": "H 168: 0.00 0.00 0.00; O 146: 0.80 0.55 -0.10; O 157: -1.74 -0.22 0.45; Zn 48: -0.01 2.06 -1.13; Zn 60: 1.29 1.48 1.64; Zn 64: -1.29 -1.85 1.34; Zn 49: 2.61 -0.34 -0.41; O 87: -1.26 0.99 -2.19; O 95: 0.19 -2.41 -1.34; Ga 47: -2.53 0.08 -1.23; Zn 62: -1.99 1.57 1.41; O 106: -0.99 2.87 0.34; O 145: 2.97 0.34 1.38; O 124: -0.24 1.79 2.83; O 82: -0.57 -3.62 0.98; O 148: -0.74 -1.62 3.36; O 123: -2.84 -1.53 -2.03; O 144: 3.15 0.41 -2.12; Zn 65: 0.24 -2.01 -3.32; O 85: 1.13 2.93 -2.31; O 136: 1.95 -2.22 2.63; Ga 38: -1.04 -3.72 -0.96; Zn 54: -0.96 0.32 3.85", "O": "atom 146", "is": "a hydroxyl's O", "neighbours_(and_how_many_O_each_metal_has)": "Zn at 2.00 Å (4 O), Zn at 2.03 Å (4 O), Zn at 2.04 Å (4 O); H at 0.978 Å", "from_the_defect_Å": 0.98, "in_the_perfect_film": "Zn at 1.89 Å (3 O), Zn at 1.98 Å (4 O), Zn at 2.00 Å (4 O), Zn at 2.00 Å (4 O)", "moved_from_there_Å": 0.08, "initial-state_shift_in_r²SCAN_eV": 0.24, "of_which_the_change_from_the_perfect_film_eV": 0.48, "absorption_in_the_perfect_film": {"cross-section_in_Mb_at_every_0.5_eV_from_528_eV": {"r²SCAN, whole hole": "0.00 0.00 0.00 0.00 0.00 0.02 0.06 0.16 0.28 0.42 0.58 0.67 0.70 0.77 0.87 0.89 0.84 0.79 0.81 0.89 0.92 0.80 0.67 0.65 0.65 0.62 0.59 0.53 0.50 0.47 0.39 0.33 0.32 0.34 0.38 0.38 0.36 0.33 0.33 0.33 0.34", "r²SCAN, half a hole": "0.00 0.00 0.00 0.00 0.01 0.05 0.10 0.19 0.31 0.46 0.54 0.56 0.64 0.73 0.82 0.86 0.89 0.93 0.96 1.02 1.03 0.92 0.84 0.84 0.84 0.84 0.76 0.70 0.67 0.57 0.48 0.43 0.43 0.47 0.48 0.45 0.40 0.38 0.38 0.39 0.38", "LAK, whole hole": "0.00 0.00 0.00 0.00 0.01 0.03 0.11 0.22 0.33 0.46 0.60 0.62 0.64 0.76 0.87 0.86 0.81 0.77 0.80 0.88 0.86 0.73 0.62 0.61 0.61 0.59 0.55 0.50 0.48 0.44 0.37 0.32 0.32 0.35 0.37 0.37 0.34 0.31 0.32 0.32 0.34"}, "peaks_in_eV_(and_Mb)": {"r²SCAN, whole hole": "535.3 (0.90), 537.8 (0.92), 545.3 (0.38)", "r²SCAN, half a hole": "537.8 (1.04), 544.9 (0.48)", "LAK, whole hole": "535.2 (0.88), 537.7 (0.89), 545.1 (0.38)"}, "edge_eV": {"r²SCAN, whole hole": 531.88, "r²SCAN, half a hole": 531.77, "LAK, whole hole": 531.64}, "mean_energy_eV": {"r²SCAN, whole hole": 538.73, "r²SCAN, half a hole": 539.05, "LAK, whole hole": 538.63}}, "absorption_with_the_defect": {"cross-section_in_Mb_at_every_0.5_eV_from_528_eV": {"r²SCAN, whole hole": "0.00 0.00 0.00 0.00 0.00 0.00 0.00 0.00 0.02 0.05 0.10 0.17 0.30 0.47 0.57 0.68 0.83 0.90 1.03 1.33 1.52 1.44 1.19 1.05 0.88 0.76 0.75 0.71 0.63 0.53 0.44 0.36 0.33 0.33 0.33 0.35 0.35 0.36 0.38 0.37 0.32", "r²SCAN, half a hole": "0.00 0.00 0.00 0.00 0.00 0.00 0.01 0.02 0.04 0.06 0.10 0.18 0.27 0.33 0.40 0.53 0.67 0.73 0.73 0.79 0.96 1.19 1.29 1.32 1.24 1.18 1.20 1.22 1.10 0.87 0.66 0.54 0.48 0.44 0.45 0.46 0.46 0.47 0.46 0.41 0.37", "LAK, whole hole": "0.00 0.00 0.00 0.00 0.00 0.00 0.00 0.01 0.02 0.06 0.11 0.18 0.32 0.49 0.58 0.68 0.83 0.90 1.05 1.35 1.50 1.38 1.13 0.99 0.84 0.73 0.71 0.69 0.61 0.51 0.43 0.36 0.33 0.33 0.33 0.35 0.36 0.36 0.37 0.35 0.31"}, "peaks_in_eV_(and_Mb)": {"r²SCAN, whole hole": "538.1 (1.53), 547.1 (0.38)", "r²SCAN, half a hole": "539.4 (1.32), 541.4 (1.23)", "LAK, whole hole": "538.0 (1.50)"}, "edge_eV": {"r²SCAN, whole hole": 533.83, "r²SCAN, half a hole": 533.87, "LAK, whole hole": 533.76}, "mean_energy_eV": {"r²SCAN, whole hole": 539.63, "r²SCAN, half a hole": 540.4, "LAK, whole hole": 539.58}}, "change_from_the_perfect_film_eV": {"edge": {"r²SCAN, whole hole": 1.95, "r²SCAN, half a hole": 2.1, "LAK, whole hole": 2.12}, "mean energy": {"r²SCAN, whole hole": 0.9, "r²SCAN, half a hole": 1.35, "LAK, whole hole": 0.95}}, "run_times": ["r²SCAN ground state, with core levels and field gradients, in VASP, 2 runs (168 to 169 atoms): 504 to 577 s each on 16 vCPUs (AMD EPYC, Intel Xeon).", "r²SCAN single point with a core hole, and its absorption at that density, in VASP, 2 runs (168 to 169 atoms): 2,054 to 2,667 s each on 16 vCPUs (AMD EPYC).", "r²SCAN single point with half a core hole, and its absorption at that density, in VASP, 2 runs (168 to 169 atoms): 2,267 to 2,657 s each on 16 vCPUs (AMD EPYC, Intel Xeon).", "LAK single point with a core hole, and its absorption at that density, in VASP, 2 runs (168 to 169 atoms): 1,810 to 2,155 s each on 16 vCPUs (AMD EPYC, Intel Xeon).", "LAK ground state, with core levels and field gradients, in VASP, 2 runs (168 to 169 atoms): 547 to 1,077 s each on 16 vCPUs (AMD EPYC)."]}